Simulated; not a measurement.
{"formula": "Ag2V2O7", "space_group": "C2/m", "property": "altermagnetism and spin splitting", "method": {"name": "r²SCAN", "program": "dft", "known_error": "Its classing of a given order agreed with a second analysis for all 137 antiferromagnets in our tests, so it is as sure as the calculated order and structure."}, "notes": ["The remaining notes are on the crystal's structure and ground state.", "r²SCAN can choose the wrong magnetic order, or give one to a crystal that really has none."], "caution": "The crystal's structure or ground state is in some doubt; see the notes after the results.", "structure": {"cell": {"a": 7.785, "b": 8.852, "c": 4.986, "beta": 109.81}, "sites": [["Ag", "4g", 0, 0.3094, 0], ["V", "4i", 0.2008, 0, 0.4148], ["O", "2c", 0, 0, 0.5], ["O", "4i", 0.3827, 0, 0.7373], ["O", "8j", 0.2046, 0.1556, 0.2255]], "relaxed_in": "r²SCAN", "starting_structure": "a calculated one from the Alexandria database"}, "values": {"is_altermagnet": false, "largest_spin_moment_within_a_sphere_μB": 0.35}, "ground_state": {"method": "r²SCAN", "program": "dft", "energy_above_hull_meV_per_atom": 59, "magnetic_order": "antiferromagnetic"}, "notes_on_the_results": {"notes": ["In the calculated order, spins are opposed in all of the Ag–Ag pairs at 3.38 Å and in all at 4.03 Å. The real crystal's pattern can be another.", "It isn't an altermagnet, since an inversion takes one spin's atoms to the other's, which makes the two spins' bands the same at every k-point. None of the orders that were searched is one.", "The remaining notes are on the crystal's structure and ground state.", "Another structure of this formula, one built by analogy with a form of Cu₂V₂O₇, in space group C2/c, lies 6 meV per atom below the crystal.", "Without a U, the gap in r²SCAN of a compound with moments on an open d shell can be several times too narrow."]}}